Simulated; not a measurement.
{"title": "A matched pair for the selective deposition of Mo: Mo(cht)(CO)₃, with SiMe₃(NMe₂) as the inhibitor, on Mo(110) and on SiO₂", "precursor": "Mo(cht)(CO)₃ [tricarbonyl(cycloheptatriene)molybdenum]", "inhibitor": "SiMe₃(NMe₂) [(dimethylamino)trimethylsilane]", "co-reactant": "H₂ [hydrogen]", "series": ["Selective deposition: each precursor, after SiMe₃(NMe₂) [(dimethylamino)trimethylsilane], on two surfaces. The first is bare Mo(110), and the second is amorphous SiO₂ with 4.1 OH per nm²", "Selective deposition: Mo(cht)(CO)₃ [tricarbonyl(cycloheptatriene)molybdenum], after each inhibitor, on two surfaces. The first is bare Mo(110), and the second is amorphous SiO₂ with 4.1 OH per nm²"], "method": "Plane-wave PAW DFT, on periodic slabs. Learned potentials quenched any glass and proposed the poses and paths, and r²SCAN+rVV10 refined the lowest, so it gives the structures, bond lengths and charges. The other functionals' energies are single points on those structures, with hybrids only where the slab has a gap. A lower pose or path may exist, and only a few sorts of first reaction were searched. On a layer those were up to three sorts at what is left of the surface, and one attack on the inhibitor.", "known_errors": "Such calculations failed our test of whether they predict a measured selectivity. A kinetic rule, which we fixed beforehand, turned their energies into a call of growth on one surface, on the other, or with no selectivity. It was right for 22 of 50 published cases (44%), where always saying “no selectivity” is right for 25. Of the 25 selective cases it got 6 and had 3 backwards, and it called 9 of the other 25 selective. Where all the functionals agreed it was right for 19 of 38. On 24 further cases it got 11, as does that same guess. This tests the slabs, the energies and that rule together, and says nothing of any one energy's accuracy. The simpler comparisons of rates that are given here weren't tested themselves, and neither they nor the methods' agreement should be read as a forecast of whether or where a film grows. Each surface is one small, ideal patch, which is taken to stay as it is. A rate is that of the most reactive site that was found, however scarce, so a face with few such sites can seem as reactive as one with many. Steps, grain boundaries, dirt, later reactions, the precursor's decomposition in the gas and the growth of nuclei are left out, so a ratio of first steps' rates isn't a film's selectivity. This method's transition states missed our check against measurements: r²SCAN+rVV10 put 18 of 19, mostly of small molecules on silicon and metals, lower against the gas than experiments do, and was off by 0.38 eV on average (76% of their mean size, or 3.7 decades in a rate at 250 °C), and rev-vdW-DF2 by 0.30 eV (59%). A second check judged r²SCAN+rVV10's mean errors by pass marks that we fixed beforehand. Its measurements are mostly of small molecules, and its desorptions mostly of weakly bound ones, near 200 K. The 55 free-energy barriers to desorption from metals were 22% off, mostly too high, which passes, but is no better than guessing one value for all (rev-vdW-DF2 was 30% off, mostly too low, and misses). Without Au and Ag r²SCAN+rVV10's error is 32%, which would miss. The 31 on bare oxides and graphite were 18% off, which passes (rev-vdW-DF2 was 29% off, and misses). The 20 prefactors of desorption were 1.5 decades off, mostly too high, which only just passes, but is no better than guessing one value for all. The 16 free-energy barriers to a first reaction on metals were 26% off, mostly too low, which misses (rev-vdW-DF2 was 26% off, mostly too low, and misses). The 14 free-energy barriers to a layer's decomposition on metals were 51% off, mostly too high, which misses, and is no better than guessing one value for all (rev-vdW-DF2 was 50% off, and misses). The worst was four times too high, in a perfect layer that left its fragments no free site, and 3 more layers gave no value. The 10 chances that a precursor reacts at a collision were 4.2 decades off, too high in 8, which misses, and is no better than guessing one value for all (rev-vdW-DF2 was 4.0 decades off, too high in 8, and misses). About half of those references are our estimates from the dose that saturates a face, whereas the calculation is for its best site. The 12 chances that H₂ or CH₄ reacts at a collision with a metal were 1.6 decades off, too high in 12, which passes (rev-vdW-DF2 was 1.0 decades off, too high in 10, and passes). The 43 full layers' densities were 27% off, which misses. On metals the outcome was right for 42 of 43 molecules that react on heating, and 18 of 27 that leave whole, which misses. Another 5 of its slowest cases hadn't ended. No rate was checked for a precursor of Mo, Ru or Hf, on a native oxide, or for any precursor on a layer. The SiO₂ slab isn't in its lowest form. The values here count from the slab as it was prepared, unless they say otherwise.", "definitions": "Energies are electronic ones, in eV, with no zero-point term. A binding energy, a top and a reaction energy count from the surface and the molecule apart, and are negative where they lie lower. A reaction's top is its highest saddle, or what stands in for one, and its products may lie higher still. Its barrier is that top above the whole molecule's bound state, as it's given. No barrier was searched between that state and the gas or a path's start, so the desorption barrier is taken as the binding's size. A reaction's values are those of the site where its path was followed, and its product may lie lower at another. A table of the fastest reaction's rates takes each method's own fastest at each temperature. But on a layer each reaction's way in from the gas was followed too, and gives the top where it's the harder step. A layer's loss counts from the intact layer, with any co-reactant apart. It's that of one of the better-held molecules, so a weaker one may go sooner, and the last ones later. A method that has no value for it is given r²SCAN+rVV10's in the fates. Those and the uptakes are a freshly dosed layer's, before any co-reactant. A star marks what is bound to the surface, and ·H a molecule or ligand that has taken up a hydrogen.", "rates": {"about": "Rates are by transition-state theory, from each named method's energies on r²SCAN+rVV10's structures, with a value for each temperature. The spread is the range of the methods' logarithms. rev-vdW-DF2 and optB88-vdW are close kin, so their agreement shows little. Gases are ideal, with their translation, rigid rotation, symmetry number and spin. Calculated vibrations are r²SCAN+rVV10's harmonic ones, of the whole molecule and of the surface's light atoms that it engages. A small imaginary one counts as real, and any under 50 cm⁻¹ is raised to that. Estimated vibrations come from a rule of ours, which turns a gas's rigid motions into soft vibrations and is fitted to calculated ones, so their prefactors are only typical ones. On 919 calculated states, most of them outside that fit, it misses the free energy's thermal part by 12% on average (about 13-fold in a rate at 280 °C), and by far more with bulky ligands, so it's shifted to match a like calculated state where there is one. For a bulky precursor that is bonded or reacting on an insulator's layer, that shift instead comes from fits of ours to how tightly its structure is held, made on about 4,000 calculated states. With each face left out in turn, they miss those states' thermal part by 5% on average (about threefold in a rate at 250 °C). They're less sure in the most crowded states, and at a top that is no saddle. On a conductor's layer the same fits are used, and are less sure, since they were made on insulators. They're corrected there by half of their mean miss on the clean face, for that precursor or else for others. Every site is taken to cover 0.2 nm², to match the calculated one, to ignore its neighbours and to trap each molecule that strikes it while it's empty. Desorption follows from that by detailed balance. “At once” marks a constant over kT/h, about 10¹³ s⁻¹, where this theory fails and no spread is given. A reaction's rate is how fast an unreacted site is converted for good, if that were its only reaction. A product can fall back until its by-product leaves, or until a further step uses it up, which is assumed to take a second. Only the time that a site spends unreacted is counted, so a rate can exceed that step's. A layer's group that leaves as a molecule counts as lost only once it's in the gas. An H atom that splits off an arriving molecule on a metal is assumed not to return. The rate includes the wait for a molecule, so it can't exceed the collisions, and methods that all reach that limit may still differ on the barrier. Tunnelling, other conformers and a weakly bound molecule's free gliding are left out, so the spread isn't the whole error. These are single steps on an ideal face, and not rates of growth.", "celsius": [150, 250, 350], "pressures_Pa": {"precursor": 10, "inhibitor": 100, "co-reactant": 100}}, "surfaces": {"Mo(110)": {"is": "bare Mo(110)", "work_function_eV": {"r²SCAN+rVV10": 4.74}}, "SiO₂": {"is": "amorphous SiO₂ with 4.1 OH per nm²", "note": "This is one patch of 1.5 nm² of one glass, whose sites differ from each other and from other patches'. It has strained small rings, and hollows about 5 Å deep.", "slab's_band_edges_from_the_vacuum_eV": {"r²SCAN+rVV10": {"highest_filled": -8.15, "lowest_empty": -1.93}, "HSE06-D3(BJ)": {"highest_filled": -9.09, "lowest_empty": -1.75}}}}, "precursor_on_the_clean_surfaces": {"Mo(110)": {"cell": "1.12 nm², 64 atoms before the gas, 3×3 k-points and 540 eV", "doubts": ["Some of these results are doubtful; see the notes after them."], "whole_molecule": {"held_by": "4 bonds between its Mo and the face's Mo, 10 bonds between its C and the face's Mo and 4 bonds between its O and the face's Mo", "shortest_distances_Å": {"its Mo to the face's Mo": 2.72, "its C to the face's Mo": 2.2, "its O to the face's Mo": 2.12}, "its_most_stretched_bond": "Mo–C, by 48%", "bader_charge_of_the_bound_molecule_e": -2.9, "binding_energy_eV": {"r²SCAN+rVV10": -5.95, "rev-vdW-DF2": -5.33, "optB88-vdW": -4.95, "spread": "1.00 eV (17%)"}, "vibrations": "calculated", "desorption": {"log10_prefactor_per_second_at_250_C": 20.7, "log10_rate_constant_per_second": {"r²SCAN+rVV10": [-52.1, -38.1, -28.7], "rev-vdW-DF2": [-44.7, -32.1, -23.7], "optB88-vdW": [-40.2, -28.5, -20.6], "spread": [11.9, 9.6, 8.1]}}}, "fastest_reaction_by_r²SCAN+rVV10_at_250_C": {"equation": "Mo(cht)(CO)₃ → Mo(cht)(CO)₂* + CO*", "doubts": ["Some of these results are doubtful; see the notes after them."], "sort": "scission of its Mo–CO bond", "lengths_at_its_top_Å": {"Mo–C, parting": 2.58}, "bader_charge_of_the_gas's_atoms_at_its_end_e": -3.26, "reaction_energy_eV": {"r²SCAN+rVV10": -6.26, "rev-vdW-DF2": -5.57, "optB88-vdW": -5.29, "spread": "0.97 eV (15%)"}, "vibrations": "calculated", "log10_prefactor_per_second_at_250_C": 12.4, "notes_on_the_results": {"doubts": ["By r²SCAN+rVV10 at 250 °C its product mostly falls back, so its rate rests on the assumed further step, and would be higher if that is quicker, as when its parts move apart on the metal or one of them desorbs.", "One of its bonds parts where no saddle was located, so its saddle is that of another stage.", "Its reaction energy is that of a lower form of the product, to which no way was calculated."]}}, "notes_on_the_results": {"doubts": ["The bound molecule has a bond far longer than in the gas (Mo–C, by 48%), so it's only loosely called whole. Its binding, and the barriers that count from it, are those of a molecule that has already opened or partly come apart."]}}, "SiO₂": {"cell": "1.45 nm², 101 atoms before the gas, 1×1 k-points and 540 eV", "doubts": ["The loss of its triene wasn't among the sorts that were searched, and might be faster than any that is given."], "whole_molecule": {"held_by": "2 hydrogen bonds between its O and the face's H", "shortest_distances_Å": {"its O to the face's H": 1.8}, "its_most_stretched_bond": "Mo–C, by 3%", "bader_charge_of_the_bound_molecule_e": 0.03, "binding_energy_eV": {"r²SCAN+rVV10": -1.15, "rev-vdW-DF2": -1.04, "optB88-vdW": -1.39, "HSE06-D3(BJ)": -1.27, "ωB97M-V": -1.16, "spread": "0.35 eV (30%)"}, "vibrations": "calculated", "desorption": {"log10_prefactor_per_second_at_250_C": 19.2, "log10_rate_constant_per_second": {"r²SCAN+rVV10": [6.8, 9.2, 10.8], "rev-vdW-DF2": [8.1, 10.3, 11.7], "optB88-vdW": [4.0, 6.9, 8.8], "HSE06-D3(BJ)": [5.3, 8.0, 9.8], "ωB97M-V": [6.7, 9.1, 10.7], "spread": [4.1, 3.4, 2.9]}}}, "fastest_reaction_by_r²SCAN+rVV10_at_250_C": {"equation": "O–H* + Mo(cht)(CO)₃ → O–Mo(CO)₃(cht·H)*", "doubts": ["Some of these results are doubtful; see the notes after them."], "sort": "addition of the face's O–H to its cht ligand and its Mo", "lengths_at_its_top_Å": {"O–H, parting": 1.39, "H–C, forming": 1.4, "Mo–O, forming": 3.32}, "bader_charge_of_the_gas's_atoms_at_its_end_e": 0.75, "reaction_energy_eV": {"r²SCAN+rVV10": -1.12, "rev-vdW-DF2": -1.01, "optB88-vdW": -1.33, "HSE06-D3(BJ)": -1.15, "ωB97M-V": -1.28, "spread": "0.32 eV (29%)"}, "vibrations": "calculated", "log10_prefactor_per_second_at_250_C": 13.8, "notes_on_the_results": {"doubts": ["By r²SCAN+rVV10 at 250 °C its product mostly falls back, so its rate rests on the assumed further step, and would be higher if that is quicker.", "A path with a saddle 0.14 eV lower was passed over, for its poorer product or its other stages."]}}, "other_reactions": [{"equation": "Mo(cht)(CO)₃ → Mo(cht)(CO)₂* + CO", "r²SCAN+rVV10": {"reaction_energy_with_the_by_product_in_the_gas_eV": 0.73}}]}}, "inhibitor_on_the_clean_surfaces": {"Mo(110)": {"cell": "1.12 nm², 64 atoms before the gas, 3×3 k-points and 510 eV", "whole_molecule": {"held_by": "1 bond between its N and the face's Mo", "shortest_distances_Å": {"its N to the face's Mo": 2.45}, "its_most_stretched_bond": "Si–N, by 5%", "bader_charge_of_the_bound_molecule_e": -0.12, "binding_energy_eV": {"r²SCAN+rVV10": -1.33, "rev-vdW-DF2": -1.1, "optB88-vdW": -1.15, "spread": "0.23 eV (17%)"}, "vibrations": "calculated", "desorption": {"log10_prefactor_per_second_at_250_C": 18.6, "log10_rate_constant_per_second": {"r²SCAN+rVV10": [3.2, 6.1, 8.1], "rev-vdW-DF2": [5.9, 8.4, 10.0], "optB88-vdW": [5.3, 7.9, 9.6], "spread": [2.7, 2.3, 1.9]}}}, "fastest_reaction_by_r²SCAN+rVV10_at_250_C": {"equation": "SiMe₃(NMe₂) → C₅H₁₄NSi* + H*, by C–H scission", "doubts": ["Some of these results are doubtful; see the notes after them."], "sort": "scission of one of its C–H bonds", "lengths_at_its_top_Å": {"C–H, parting": 1.43}, "bader_charge_of_the_gas's_atoms_at_its_end_e": -1.11, "reaction_energy_eV": {"r²SCAN+rVV10": -2.35, "rev-vdW-DF2": -2.03, "optB88-vdW": -1.97, "spread": "0.38 eV (16%)"}, "vibrations": "calculated", "log10_prefactor_per_second_at_250_C": 12.0, "notes_on_the_results": {"doubts": ["Its reaction energy is that of a lower form of the product, to which no way was calculated."]}}, "other_reactions": [{"equation": "SiMe₃(NMe₂) → SiC₄H₁₂N* + CH₃*", "doubts": ["Some of these results are doubtful; see the notes after them."], "r²SCAN+rVV10": {"reaction_energy_eV": -2.36}, "notes_on_the_results": {"doubts": ["Its reaction energy is that of a lower form of the product, to which no way was calculated."]}}, {"equation": "SiMe₃(NMe₂) → SiMe₃* + NMe₂*", "doubts": ["Some of these results are doubtful; see the notes after them."], "r²SCAN+rVV10": {"reaction_energy_eV": -2.42}, "notes_on_the_results": {"doubts": ["No path was found.", "On its path the molecule comes near its periodic image, so the values include that contact."]}}]}, "SiO₂": {"cell": "1.45 nm², 101 atoms before the gas, 1×1 k-points and 540 eV", "whole_molecule": {"held_by": "1 hydrogen bond between its N and the face's H", "shortest_distances_Å": {"its N to the face's H": 1.61}, "its_most_stretched_bond": "Si–N, by 3%", "bader_charge_of_the_bound_molecule_e": 0.12, "binding_energy_eV": {"r²SCAN+rVV10": -1.08, "rev-vdW-DF2": -1.06, "optB88-vdW": -1.3, "HSE06-D3(BJ)": -1.18, "ωB97M-V": -1.06, "spread": "0.24 eV (22%)"}, "vibrations": "calculated", "desorption": {"log10_prefactor_per_second_at_250_C": 18.4, "log10_rate_constant_per_second": {"r²SCAN+rVV10": [6.5, 8.8, 10.3], "rev-vdW-DF2": [6.8, 9.0, 10.5], "optB88-vdW": [4.0, 6.7, 8.6], "HSE06-D3(BJ)": [5.4, 7.9, 9.6], "ωB97M-V": [6.9, 9.1, 10.6], "spread": [2.9, 2.4, 2.0]}}}, "fastest_reaction_by_r²SCAN+rVV10_at_250_C": {"equation": "O–H* + SiMe₃(NMe₂) → O–SiMe₃* + HNMe₂", "doubts": ["Some of these results are doubtful; see the notes after them."], "sort": "exchange of its NMe₂ with the face's O–H", "lengths_at_its_top_Å": {"O–H, parting": 2.16, "H–N, forming": 1.02, "Si–O, forming": 1.93}, "reaction_energy_with_the_by_product_in_the_gas_eV": {"r²SCAN+rVV10": -0.99, "rev-vdW-DF2": -0.92, "optB88-vdW": -1.02, "HSE06-D3(BJ)": -1.01, "ωB97M-V": -1.0, "spread": "0.10 eV (10%)"}, "desorption_barrier_of_the_by_product_eV": {"r²SCAN+rVV10": 0.51, "rev-vdW-DF2": 0.47, "optB88-vdW": 0.66, "HSE06-D3(BJ)": 0.54, "ωB97M-V": 0.54, "spread": "0.19 eV (37%)"}, "vibrations": "calculated", "log10_prefactor_per_second_at_250_C": 12.1, "notes_on_the_results": {"doubts": ["An approximate top stands in for its transition state, so its rate is rough.", "Its top is a saddle that a separate search of ours found, and wasn't converged again here."]}}}}, "inhibitor_layers": {"Mo(110)": {"form": "a layer of SiC₅H₁₄N from SiMe₃(NMe₂), held by C–Mo and N–Mo bonds (SiMe₃(NMe₂) → SiC₅H₁₄N* + ½ H₂)", "molecules_in_the_cell": 3, "molecules_per_nm2": 2.0, "height_Å": 5.5, "bonds_to_the_face": {"C–Mo": {"for_each_molecule": 2.3, "mean_Å": 2.36}, "N–Mo": {"for_each_molecule": 1.0, "mean_Å": 2.44}}, "share_of_the_face_hidden_from_above": 0.82, "widest_opening_from_above_Å": 1.9, "widest_opening_with_one_missing_Å": 7.2, "energy_of_adding_the_first_eV": {"r²SCAN+rVV10": -1.64, "rev-vdW-DF2": -1.46, "optB88-vdW": -1.42, "spread": "0.22 eV (13%)"}, "loss_by_heat": {"equation": "C₅H₁₄NSi* → CH₂* + C₄H₁₂NSi*", "doubts": ["Only the scission of one of each molecule's Si–C bonds was searched. Its other bonds may part far sooner.", "Some of these results are doubtful; see the notes after them."], "reaction_energy_eV": {"rev-vdW-DF2": -0.27, "optB88-vdW": -0.13}, "vibrations": "calculated and estimated", "log10_rate_of_crossing_its_top_per_molecule_per_second": {"r²SCAN+rVV10": [9.5, 10.1, 10.5], "rev-vdW-DF2": [9.8, 10.3, 10.7], "optB88-vdW": [8.6, 9.4, 9.9], "spread": [1.2, 0.9, 0.8]}, "notes_on_the_results": {"doubts": ["By r²SCAN+rVV10 at 250 °C its product mostly falls back, so its rate of crossing is an upper limit on its decomposing by this path.", "In C₅H₁₄NSi* → CH₂* + C₄H₁₂NSi* nothing was followed to the gas. Its products lie where the path ended, which may be far above their lowest places. So the molecule may decompose nearly as fast as it crosses that top."]}}, "loss_by_H₂": {"equation": "C₅H₁₄NSi* + H₂ → SiMe₃(NMe₂) + H*", "doubts": ["Some of these results are doubtful; see the notes after them."], "reaction_energy_with_the_by_product_in_the_gas_eV": {"r²SCAN+rVV10": 0.46, "rev-vdW-DF2": 0.46, "optB88-vdW": 0.58, "spread": "0.12 eV (26%)"}, "vibrations": "calculated", "notes_on_the_results": {"doubts": ["Its path passes through a minimum at -1.47 eV in r²SCAN+rVV10, and its rate includes the wait there, with another state's vibrations standing in for that minimum's.", "This is of H₂'s binding. The bound molecule has a bond far longer than in the gas (H–H, by 25%), so it's only loosely called whole.", "The layer is crowded, in that its weakest molecule gains 0.4 eV less than a lone one in r²SCAN+rVV10. Any one molecule's loss can relieve that, so a fast loss may only thin the layer."]}}}, "SiO₂": {"form": "a layer of SiC₃H₉ from SiMe₃(NMe₂), held by Si–O bonds, in place of some of the face's H (SiMe₃(NMe₂) + H* → SiC₃H₉* + C₂H₇N)", "molecules_in_the_cell": 4, "molecules_per_nm2": 2.8, "height_Å": 3.1, "bonds_to_the_face": {"Si–O": {"for_each_molecule": 1.0, "mean_Å": 1.67}}, "share_of_the_face_hidden_from_above": 0.79, "widest_opening_from_above_Å": 3.2, "widest_opening_with_one_missing_Å": 5.1, "face's_protons_left_in_the_cell": {"O–H": 2}, "energy_of_adding_the_first_eV": {"r²SCAN+rVV10": -1.06, "rev-vdW-DF2": -0.97, "optB88-vdW": -1.11, "HSE06-D3(BJ)": -1.12, "ωB97M-V": -1.06, "spread": "0.15 eV (14%)"}, "loss_by_heat": {"equation": "C₃H₉OSi* + H* → C₃H₁₀OSi", "doubts": ["Some of these results are doubtful; see the notes after them."], "reaction_energy_with_the_by_product_in_the_gas_eV": {"r²SCAN+rVV10": 2.16, "rev-vdW-DF2": 1.95, "optB88-vdW": 2.21, "HSE06-D3(BJ)": 2.31, "ωB97M-V": 2.17, "spread": "0.36 eV (17%)"}, "vibrations": "calculated and estimated", "log10_rate_per_molecule_per_second": {"r²SCAN+rVV10": [-5.6, -1.4, 1.1], "rev-vdW-DF2": [-3.7, -0.4, 1.9], "optB88-vdW": [-6.0, -1.5, 1.2], "HSE06-D3(BJ)": [-7.2, -2.5, 0.2], "ωB97M-V": [-5.7, -1.7, 0.8], "spread": [3.5, 2.1, 1.7]}, "notes_on_the_results": {"doubts": ["Its top has no imaginary vibration among the atoms that were moved, so it's very flat, or needs more of the face to move.", "A path with a saddle 0.28 eV lower was passed over, for its poorer product or its other stages.", "The step C₃H₉OSi* + H* → C₃H₁₀OSi uses up a cell's 2 remaining acidic H, so by itself it can take at most 2 of its 4 molecules, and only thins the layer.", "The layer is crowded, in that its weakest molecule gains 0.4 eV less than a lone one in r²SCAN+rVV10. Any one molecule's loss can relieve that, so a fast loss may only thin the layer."]}}, "loss_by_H₂": {"equation": "C₃H₉Si* + H₂ → C₃H₁₀Si + H*", "doubts": ["Some of these results are doubtful; see the notes after them."], "reaction_energy_with_the_by_product_in_the_gas_eV": {"rev-vdW-DF2": 1.13, "optB88-vdW": 1.4, "HSE06-D3(BJ)": 1.21, "ωB97M-V": 1.29}, "vibrations": "calculated", "notes_on_the_results": {"doubts": ["The layer is crowded, in that its weakest molecule gains 0.4 eV less than a lone one in r²SCAN+rVV10. Any one molecule's loss can relieve that, so a fast loss may only thin the layer."]}}}}, "precursor_on_a_full_layer": {"Mo(110)": {"note": "These take the layer as given, though r²SCAN+rVV10 doesn't show it to stay at 150 or 250 or 350 °C.", "cell": "1.54 nm², with 151 atoms in the slab and its layer, 2×2 k-points and a cutoff of 540 eV", "not_searched": ["No attack on the inhibitor was searched, since none of the usual sorts suits it and this precursor.", "The products of scission of its Mo–CO bond didn't keep their bonds as DFT relaxed them."], "whole_molecule": {"held_by": "no bond or hydrogen bond, going by distances", "shortest_distances_Å": {"its O to an inhibitor's H": 2.42}, "height_of_its_Mo_above_the_undisturbed_layer's_highest_heavy_atom_Å": 2.1, "bader_charge_of_the_bound_molecule_e": -0.22, "binding_energy_eV": {"r²SCAN+rVV10": -0.59, "rev-vdW-DF2": -0.5, "optB88-vdW": -0.74, "spread": "0.24 eV (41%)"}, "vibrations": "estimated", "desorption": {"log10_rate_constant_per_second": {"r²SCAN+rVV10": [12.2, "at once", "at once"], "rev-vdW-DF2": ["at once", "at once", "at once"], "optB88-vdW": [10.5, 11.9, 12.9]}}}, "notes_on_the_results": {"doubts": ["The whole precursor binds more strongly once it has entered between the inhibitors, which is listed as a reaction."]}}, "SiO₂": {"note": "These take the layer as given, though r²SCAN+rVV10 doesn't show it to stay at 350 °C.", "cell": "1.45 nm², with 149 atoms in the slab and its layer, 1×1 k-points and a cutoff of 540 eV", "doubts": ["Some of these results are doubtful; see the notes after them."], "not_searched": ["No attack on the inhibitor was searched, since none of the usual sorts suits it and this precursor."], "whole_molecule": {"held_by": "no bond or hydrogen bond, going by distances", "shortest_distances_Å": {"its O to an inhibitor's H": 2.54}, "height_of_its_Mo_above_the_undisturbed_layer's_highest_heavy_atom_Å": 1.7, "bader_charge_of_the_bound_molecule_e": -0.03, "binding_energy_eV": {"r²SCAN+rVV10": -0.62, "rev-vdW-DF2": -0.53, "optB88-vdW": -0.83, "HSE06-D3(BJ)": -0.66, "ωB97M-V": -0.69, "spread": "0.30 eV (48%)"}, "vibrations": "estimated", "desorption": {"log10_rate_constant_per_second": {"r²SCAN+rVV10": [11.9, "at once", "at once"], "rev-vdW-DF2": ["at once", "at once", "at once"], "optB88-vdW": [9.3, 11.0, 12.1], "HSE06-D3(BJ)": [11.4, 12.7, "at once"], "ωB97M-V": [11.0, 12.3, "at once"]}}}, "notes_on_the_results": {"doubts": ["D3's coefficients for Mo switch near these structures, by a step of about 0.13 eV for each such atom, so HSE06-D3(BJ)'s values are less sure."]}}}, "precursor_on_a_layer_with_one_molecule_missing": {"Mo(110)": {"note": "These take the layer as given, though r²SCAN+rVV10 doesn't show it to stay at 150 or 250 or 350 °C.", "cell": "1.54 nm², with 130 atoms in the slab and its layer, 2×2 k-points and a cutoff of 540 eV", "doubts": ["Some of these results are doubtful; see the notes after them."], "not_searched": ["No further reaction was searched, since in the learned potential the precursor reacts freely with the face itself."], "whole_molecule": {"held_by": "bonding of its Mo to the face's Mo, bonding of its C to the face's Mo and bonding of its O to the face's Mo", "shortest_distances_Å": {"its C to the face's Mo": 2.01, "its Mo to the face's Mo": 2.61}, "height_of_its_Mo_above_the_undisturbed_layer's_highest_heavy_atom_Å": -2.5, "bader_charge_of_the_bound_molecule_e": -3.45, "binding_energy_eV": {"r²SCAN+rVV10": -5.81, "rev-vdW-DF2": -5.18, "optB88-vdW": -5.01, "spread": "0.80 eV (14%)"}, "vibrations": "estimated", "desorption": {"log10_prefactor_per_second_at_250_C": 21.2, "log10_rate_constant_per_second": {"r²SCAN+rVV10": [-47.8, -34.6, -25.6], "rev-vdW-DF2": [-40.3, -28.5, -20.6], "optB88-vdW": [-38.3, -26.9, -19.2], "spread": [9.5, 7.7, 6.4]}}}, "other_reactions": [{"equation": "Mo(cht)(CO)₃ → its products* (Mo–C parted)", "doubts": ["Some of these results are doubtful; see the notes after them."], "r²SCAN+rVV10": {"reaction_energy_eV": -5.18}, "notes_on_the_results": {"doubts": ["No barrier was found.", "At 250 °C its product mostly falls back.", "That nothing hinders its way from the gas is the learned potential's finding alone."]}}], "notes_on_the_results": {"doubts": ["It counts as whole here, but has taken so much charge from the surface that it has all but reacted."]}}, "SiO₂": {"note": "These take the layer as given, though r²SCAN+rVV10 doesn't show it to stay at 350 °C.", "cell": "1.45 nm², with 137 atoms in the slab and its layer, 1×1 k-points and a cutoff of 540 eV", "not_searched": ["No attack on the inhibitor was searched, since none of the usual sorts suits it and this precursor."], "whole_molecule": {"held_by": "no bond or hydrogen bond, going by distances", "shortest_distances_Å": {"its O to an inhibitor's H": 2.53}, "height_of_its_Mo_above_the_undisturbed_layer's_highest_heavy_atom_Å": 1.3, "bader_charge_of_the_bound_molecule_e": -0.01, "binding_energy_eV": {"r²SCAN+rVV10": -0.76, "rev-vdW-DF2": -0.69, "optB88-vdW": -1.0, "HSE06-D3(BJ)": -0.83, "ωB97M-V": -0.82, "spread": "0.31 eV (41%)"}, "vibrations": "estimated", "desorption": {"log10_prefactor_per_second_at_250_C": 17.9, "log10_rate_constant_per_second": {"r²SCAN+rVV10": [10.3, 11.7, 12.7], "rev-vdW-DF2": [11.0, 12.4, "at once"], "optB88-vdW": [7.4, 9.4, 10.8], "HSE06-D3(BJ)": [9.3, 11.0, 12.1], "ωB97M-V": [9.5, 11.1, 12.2], "spread": [3.6, 3.0, null]}}}}}, "comparison": {"about": "These are calculated steps on ideal slabs, and no forecast of whether or where a film grows, even where the methods agree. A rule that we built on such steps called 22 of 50 published cases of selective deposition rightly (44%), where always saying “no selectivity” gets 25. What follows comes from the same states as the rates above. The precursor's uptake is how often an empty site gains it for at least a second. Where the bound molecule stays that long, every collision is assumed to count, less any that a calculated saddle before that state turns back. Otherwise it's the collisions times the chance of its likeliest reaction that leaves its central atom there. It has a range where a product can fall back or carry that atom off, or where the whole molecule, if it ignored its neighbours, would fill most sites but leaves within a second, as the further step that uses that state up takes a second or no time. Where r²SCAN+rVV10 has a by-product leave within that second, its calculated exit is the further step, and gives no range. By our own criterion the inhibitor stays where a lone molecule takes the layer's form within 100 s at 100 Pa, and then can't return to the gas within a second. A form that loses an H to a metal, or an acidic one to a bare metallic nitride's N or a metal's adsorbed O (whose hop to the metal is assumed), stays instead unless it's over 0.2 eV uphill in free energy, with that H adsorbed or gone as H₂ at 0.1 Pa, and always where we lack the H's energy. The layer is then taken to be complete, unless heat removes one of its molecules, or takes one over the top of a scission on a metal (other than a β hydrogen's), within a second, which may only thin it, and the precursor then has no rate. Nor has it where a form that wouldn't last crosses such a top, or loses one of two fragments other than H, sooner than it returns to the gas. Otherwise, where no form stays the surface is taken to be clean, though a few molecules may still break there, and where only another form does, whose layer wasn't calculated, the precursor has no rate. A layer is full by our own cut-off on what a further molecule gains, and a missing molecule's site is as it was before the inhibitor came. Further bonds, cross-links and reactions of a molecule's leftover ligands are left out, and only a few sorts of loss were searched. A form that has given off a by-product is assumed not to return, though on a hydroxylated oxide it might, by taking a neighbouring OH's proton.", "the_inhibitor's_fate": {"Mo(110)": {"note": "These leave out a possible way of decomposing, which wasn't searched.", "r²SCAN+rVV10": ["thins or decomposes", "thins or decomposes", "thins or decomposes"], "rev-vdW-DF2": ["thins or decomposes", "thins or decomposes", "thins or decomposes"], "optB88-vdW": ["thins or decomposes", "thins or decomposes", "thins or decomposes"]}, "SiO₂": {"r²SCAN+rVV10": ["stays", "stays", "is thinned by heat"], "rev-vdW-DF2": ["stays", "stays", "is thinned by heat"], "optB88-vdW": ["stays", "stays", "is thinned by heat"], "HSE06-D3(BJ)": ["stays", "stays", "is thinned by heat"], "ωB97M-V": ["stays", "stays", "is thinned by heat"]}}, "log10_of_the_precursor's_uptake_on_Mo(110)_over_that_on_SiO₂": {"without the inhibitor": {"r²SCAN+rVV10": [6.4, "5.8 to 8.5", "5.7 to 10.0"], "rev-vdW-DF2": ["5.8 to 7.6", "5.8 to 9.6", "5.7 to 11.0"], "optB88-vdW": ["0.0 to 3.7", "2.8 to 6.5", "3.2 to 8.3"], "spread": [6.4, 3.1, 2.7]}}, "at_250_C": {"without the inhibitor": "By r²SCAN+rVV10, on Mo(110) the precursor binds by 5.9 eV and stays, and is assumed to be taken up at every collision, which is an upper limit, as any barrier on its way in is left out. On Mo(110) its bound state already has a bond far longer than in the gas, and so is partly reacted. On SiO₂ the precursor is taken up by reacting (O–H* + Mo(cht)(CO)₃ → O–Mo(CO)₃(cht·H)*), at about 10^-4 s⁻¹, or at about 10^-2 s⁻¹ if that product, which can fall back, is used up at once. On SiO₂ that reaction may have an easier way than the one that is given, so the rate may be too low. Its calculated uptake is at least tenfold faster on Mo(110) by all 3 methods."}}}